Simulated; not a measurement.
{"formula": "Co2Mn(PO4)2", "space_group": "P2_1/c", "property": "relaxed structure and formation energy", "method": {"name": "r²SCAN+U (U = 2.3 eV on Co and 1.7 eV on Mn)", "program": "dft", "known_error": "On oxides and halides with a U in our tests, it missed measured formation enthalpies by 0.03 eV per atom and volumes by 1% on average. Its competing phases and elements may have used any of our builds. Put on one zero, their energies agreed within 0.13 meV per atom in nine of ten, but about one magnetic run in fifty ended in another state."}, "notes": ["A learned potential took the relaxation's first steps, and DFT finished it. No distortion of lower symmetry was looked for, except any that an order of spins or orbitals brings, so the crystal may be unstable against one.", "The hull is built from a list of measured and predicted phases of these elements, in the same method. Most of those were relaxed by a learned potential and then loosely by DFT, which in a few left the potential's cell as it was.", "The energies of the metals with a U, and of O₂, F₂ and Cl₂, each have a shift that is fitted to measured formation enthalpies.", "A label such as O1 counts that element's sites, in the structure's order.", "The formation energy is relative to Co's fitted energy, Mn's fitted energy, black P (measured enthalpies usually start from red P or else from white P, which lies higher) and O₂'s fitted energy.", "Our list of phases has no other structure of this formula, so none was compared.", "Its gap is called direct or indirect in the zone of the magnetic cell, which is twice as large as the crystal's primitive cell and folds its bands.", "In our tests on oxides, the gap in r²SCAN with a U missed measured ones by 0.5 eV on average, and was about as often too wide as too narrow.", "r²SCAN+U can choose the wrong magnetic order, or give one to a crystal that really has none."], "caution": "Some of these results are doubtful; see the notes after them.", "structure": {"cell": {"a": 5.078, "b": 8.545, "c": 8.906, "beta": 120.69}, "sites": [["Co", "4e", 0.0245, 0.1377, 0.614], ["Mn", "2a", 0, 0, 0], ["P", "4e", 0.334, 0.6966, 0.299], ["O", "4e", 0.1814, 0.6398, 0.7425], ["O", "4e", 0.1778, 0.5826, 0.1417], ["O", "4e", 0.2771, 0.6451, 0.4446], ["O", "4e", 0.3229, 0.2005, 0.1373]], "relaxed_in": "r²SCAN+U (U = 2.3 eV on Co and 1.7 eV on Mn)", "before_relaxation": {"source": "a guess, made by putting other elements into another crystal's structure, and relaxing or resizing it with learned potentials", "space_group": "P2_1/c", "cell": {"a": 5.082, "b": 8.474, "c": 8.894, "beta": 120.23}, "sites": [["Co", "4e", 0.0347, 0.1369, 0.6174], ["Mn", "2a", 0, 0, 0], ["P", "4e", 0.3271, 0.6974, 0.2957], ["O", "4e", 0.1684, 0.6393, 0.7387], ["O", "4e", 0.1816, 0.584, 0.1381], ["O", "4e", 0.265, 0.6441, 0.4386], ["O", "4e", 0.3302, 0.2035, 0.137]]}}, "values": {"formation_energy_eV_per_atom": -2.178, "energy_above_hull_meV_per_atom": 0, "band_gap_eV": 3.23, "gap_is_direct": true, "least_direct_gap_eV": 3.23, "density_g_per_cm3": 3.63, "volume_Å3_per_atom": 12.78, "magnetic_order": "antiferromagnetic", "kind_of_order_is_decided_in_this_method": true, "net_moment_μB_per_formula_unit": 0.0, "dimensions_of_bonding": 3, "is_polar": false, "nearest_neighbours_Å": {"P–O": 1.53, "Co–O": 1.98, "Mn–O": 2.11}, "neighbours": {"Co": "5 O (4 at 1.98 to 2.02 and 1 at 2.29 Å)", "Mn": "6 O (2 at 2.11, 2 at 2.22 and 2 at 2.25 Å) [MnO₆ octahedron, angles 79 to 101°]", "P": "4 O (2 at 1.53 and 2 at 1.55 Å)", "O1 and O4": "1 P at 1.53 to 1.55 Å, 1 Co at 1.98 to 2.02 Å and 1 Mn at 2.22 to 2.25 Å", "O2": "1 P at 1.55 Å and 2 Co at 2.00 and 2.02 Å", "O3": "1 P at 1.53 Å, 1 Mn at 2.11 Å and 1 Co at 2.29 Å"}, "shortest_distances_of_other_pairs_Å": {"Co–Co": 3.03, "Co–Mn": 3.24}, "lowest_mixture_of_other_formulas": [{"formula": "Co3(PO4)2", "space_group": "P2_1/c", "share_of_atoms": 0.667, "formation_energy_eV_per_atom": -2.041, "structure_is_from": "the Materials Project"}, {"formula": "Mn3(PO4)2", "space_group": "P2_1/c", "share_of_atoms": 0.333, "formation_energy_eV_per_atom": -2.431, "structure_is_from": "the Materials Project"}], "energy_above_that_mixture_meV_per_atom": -7}, "notes_on_the_results": {"notes": ["Through its 5 O, Co shares edges with 1 Co, 1 Mn and 1 P, and corners with 1 Mn and 3 P. Through its 6 O, Mn shares edges with 2 Co, and corners with 2 Co and 6 P. Through its 4 O, P shares an edge with 1 Co, and corners with 3 Co and 3 Mn.", "The relaxed crystal is itself among the listed phases, one built by analogy with a form of MgCo₂P₂O₈.", "Occupations of the d shells' natural orbitals, out of 1 for each spin, with U = 2.3 eV on Co and 1.7 eV on Mn: Co, majority 1.00 × 3, 0.99 × 2 and minority 0.99 × 2, 0.11, 0.08, 0.07; Mn, majority 1.00 × 3, 0.99 × 2 and minority 0.08, 0.07, 0.02 × 3.", "The electrons with a U may settle in several states, and this is the lowest that a search found in this cell."]}, "run_times": {"relaxation_and_ground_state": ["The learned potential PET-OMat, first guess at the structure, which DFT may not use (26 atoms): 11 s on 4 vCPUs (AMD EPYC).", "r²SCAN+U single point, 23 runs (spin-polarised): from 10 s (52 atoms, 12 k-points, light settings) to 35 s (26 atoms, 120 k-points) on 16 vCPUs (AMD EPYC), summing to 5.9 min.", "r²SCAN+U single point, 5 runs (26 atoms, 24 k-points, spin-polarised, light settings): 23 to 31 s each on 4 vCPUs (AMD EPYC), summing to 2.1 min.", "r²SCAN+U search for the lowest filling of the orbitals, 2 runs (spin-polarised, light settings): 49 s (52 atoms, 6 k-points) and 2.8 min (26 atoms, 12 k-points) on 4 vCPUs (AMD EPYC).", "r²SCAN+U relaxation (26 atoms, 36 k-points, spin-polarised, 6 steps): 22 s on 16 vCPUs (AMD EPYC).", "r²SCAN+U single point with band energies, 2 runs (52 atoms, 72 k-points, spin-polarised): 65 s (bands at 29 k-points) and 2.0 min (bands at 76 k-points) on 16 vCPUs (AMD EPYC).", "Together these used 2.9 vCPU-hours."]}}